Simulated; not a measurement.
{"material": "A free film of antipolar orthorhombic (Pbca) Hf0.5Zr0.5O2 with (201) faces, 7 layers of cations thick, at its crystal's own lattice, bare", "series": ["A free film of antipolar orthorhombic (Pbca) Hf0.5Zr0.5O2 with (201) faces, at its crystal's own lattice, bare. What changes is the thickness.", "A free film of Hf0.5Zr0.5O2 with faces that come from the fluorite cube's {110}, 7 layers of cations thick, at its crystal's own lattice, bare. What changes is the phase and its face.", "A free film of a compound in the phase antipolar orthorhombic (Pbca) with (201) faces, 7 layers of cations thick, at its crystal's own lattice, bare. What changes is the compound."], "method": "Plane-wave PAW DFT in VASP 6.6.1, with static nuclei and a 600 eV cutoff, on a neutral periodic film of Hf14Zr14O56 with 14 Å of vacuum and a dipole correction. It was cut from the crystal's r²SCAN+rVV10 structure (indexed on a cell of 10.023, 5.238 and 5.063 Å at 90.0°, 90.0° and 90.0°), with a face of 5.238 × 14.248 Å at 90.0°. Hf and Zr fill alternate planes, which cross the film. Energies are on a 2×1 k-mesh that is shifted off Γ. Levels are on a 2×2 one with Γ, which can miss a band's edge, and so are HSE06's energies, as differences from r²SCAN+rVV10's. One-shot HSE06 is HSE06's energy and levels on r²SCAN+rVV10's orbitals, without self-consistency. There is no vibrational energy, substrate or electrode. The learned potential PET-MAD, with an electrostatic term of ours, relaxed 2350 arrangements of a face on 5 cuts of the crystal, with the inside held, and then 101 whole films. It also relaxed 9 starts made from the forms that like films take at another thickness or strain, in a smaller cell or in a like compound, or from its own with Hf and Zr exchanged. With steps from PET-MAD, r²SCAN+rVV10 relaxed 3 structures, and this is the lowest that keeps the phase. The others ended +0.41 and +0.53 eV from it. No larger cell was searched, and no other phase unless this film or a like one fell into it. Every atom was free, with no symmetry. The other functionals' values are single points on that structure and on its crystal's. By our own marks, a film keeps its phase if at most a twentieth of its middle layers' bonds break, as few are new, and as vectors they lie within 0.35 Å of the crystal's on average. A bond that moves by over 1.2 Å counts as broken.", "known_errors": ["r²SCAN+rVV10's bare surface energies, as means over Wulff shapes, against 17 measured on oxides, nearly all by calorimetry on powders: 28% off on average (our mark is 25%), and 7 are too large in size; the changes between them are 79% off (mark 50%), and 37 of 49 go the right way. This missed our marks. The measurements disagree too: monoclinic ZrO2 has 3.45 J/m² by its heat of solution (Radha et al., 2009), and 1.93 by that of adsorbing water (Drazin and Castro, 2015).", "r²SCAN+rVV10's shifts of the outer atoms, against 18 from diffraction on TiO2, Al2O3, MgO and ZnO: 64% off on average (our mark is 40%), and 12 are too large in size; 16 of 18 have the right sign. This missed our marks.", "The crystals' ionisation energies in HSE06, one-shot or self-consistent, against 9 from photoemission on oxides and GaN: 7% off on average (our mark is 10%), and 3 are too large in size; the changes between them are 71% off (mark 50%), and 24 of 27 go the right way. This missed our marks.", "A search with twice the effort, from another seed, found a lower form, by over 0.02 J/m², in 0 of 40 bare films that keep their phase. The largest gain was 0.00 J/m², or 0% of their mean surface energy.", "The records give the forms so found, but a film with no such start may have missed as much.", "In PBEsol, Quantum ESPRESSO's energies for each area differ from VASP's by 1.1% on average, in 82 of our bare films.", "On average over the 306 of our bare Hf0.5Zr0.5O2 films that had both, one-shot HSE06 differs from self-consistent HSE06 by 0.2% in the energy for each area, +0.05 eV (+0.6%) in the ionisation energy and +0.13 eV (+2.4%) in the gap."], "thickness_at_the_crystal's_density_nm": 1.25, "r²SCAN+rVV10_phase": "Of the 134 bonds that its middle has as cut, it has broken 2, and it has made 2 new. As vectors they lie 0.27 Å from the crystal's. The coordination there is 6.8. So it keeps its phase.", "energies": {"about": "The film's energy over that of its crystal, for the area of its two faces, so it's their mean.", "surface_energy_J_per_m2": {"r²SCAN+rVV10": 1.858, "r²SCAN": 1.613, "PBEsol": 1.511, "LDA": 1.755, "one-shot HSE06": 1.505, "spread_as_percent_of_the_main_value": 19}, "the_compound's_usual_phase": "monoclinic (P2₁/c)", "the_film's_energy_over_that_phase's_crystal_meV_per_cation": {"r²SCAN+rVV10": 639.7, "r²SCAN": 577.7, "PBEsol": 543.8, "LDA": 611.0, "one-shot HSE06": 555.6}, "its_own_crystal's_part_of_that_meV_per_cation": {"r²SCAN+rVV10": 21.6, "r²SCAN": 40.9, "PBEsol": 40.9, "LDA": 26.8, "one-shot HSE06": 54.8}}, "r²SCAN+rVV10_stress": {"about": "The film's stress beyond its crystal's, as the mean of its two faces. It's positive where a face would shrink, and x is along the cell's first axis.", "surface_stress_N_per_m": {"xx": -1.13, "yy": 7.66, "xy": 0.46}}, "levels_eV": {"the_top's_vacuum_over_the_bottom's": {"r²SCAN+rVV10": -0.04, "r²SCAN": -0.04, "PBEsol": -0.04, "LDA": -0.04}, "about_the_edges": "Against the vacuum beside each face. The film's own edges are its last filled and first empty levels, wherever in the film they lie. The crystal's edges are those of the bulk, placed by the mean potential at the middle layers' cations, so they leave out surface states and confinement.", "the_film's_own_edges": {"r²SCAN+rVV10": {"top": {"ionisation_energy": 6.06, "electron_affinity": 1.91}, "bottom": {"ionisation_energy": 6.1, "electron_affinity": 1.95}, "gap": 4.16}, "one-shot HSE06": {"top": {"ionisation_energy": 6.78, "electron_affinity": 1.45}, "bottom": {"ionisation_energy": 6.82, "electron_affinity": 1.49}, "gap": 5.33}}, "the_crystal's_edges": {"r²SCAN+rVV10": {"top": {"ionisation_energy": 6.41, "electron_affinity": 1.93}, "bottom": {"ionisation_energy": 6.45, "electron_affinity": 1.97}, "gap": 4.48}, "one-shot HSE06": {"top": {"ionisation_energy": 7.16, "electron_affinity": 1.46}, "bottom": {"ionisation_energy": 7.21, "electron_affinity": 1.5}, "gap": 5.7}}}, "r²SCAN+rVV10_structure": {"about": "Coordinations are Hoppe's effective ones, with their weighted bond lengths. An anion's charge is Bader's, with its hydrogens'. A face's anions are those down to 1.2 Å under its outer layer of cations.", "space_group_within_0.05_A": "P1", "its_cut_leaves_two_like_faces": true, "the_crystal": {"coordination": 6.9, "bond_A": 2.141, "bader_charge_e": 2.67, "anions": ["8 O on 3 cations at 2.11 Å, -1.33 e", "8 O on 4 cations at 2.18 Å, -1.34 e"]}, "layers_of_cations_from_the_top": {"coordination": [4.8, 6.4, 6.8, 6.9, 6.8, 6.4, 4.8], "bond_A": [2.052, 2.132, 2.155, 2.155, 2.159, 2.138, 2.054], "bader_charge_e": [2.59, 2.66, 2.66, 2.67, 2.67, 2.65, 2.59]}, "spacings_between_them_A": [1.687, 1.781, 1.769, 1.782, 1.752, 1.708], "their_changes_from_the_crystal's_percent": [-4.9, -0.4, -0.3, -0.3, -1.2, -4.4], "each_face's_anions_and_any_foreign_ones_inside": {"top": ["2 O on 2 cations at 2.05 Å, -1.33 e", "6 O on 3 cations at 2.13 Å, -1.31 e"], "bottom": ["2 O on 2 cations at 2.05 Å, -1.32 e", "6 O on 3 cations at 2.13 Å, -1.31 e"]}, "cell_A": [[5.238, 0.0, 0.0], [0.0, 14.248, 0.0], [0.0, 0.0, 26.1]], "fractional_positions": {"O": "0.5157 0.6595 0.7325; 0.5246 0.1576 0.7312; 0.2592 0.3921 0.7181; 0.2624 0.8913 0.7138; 0.7376 0.4117 0.7041; 0.7347 0.9094 0.7016; 0.1091 0.5434 0.6741; 0.1224 0.0391 0.6672; 0.2288 0.2545 0.6513; 0.2222 0.7548 0.6470; 0.6128 0.5795 0.6400; 0.6339 0.0676 0.6393; 0.7421 0.2741 0.6388; 0.7470 0.7708 0.6370; 0.3916 0.4151 0.6168; 0.3728 0.9049 0.6020; 0.9077 0.4746 0.5872; 0.8747 0.9417 0.5783; 0.2499 0.1275 0.5747; 0.2629 0.6285 0.5724; 0.7542 0.1546 0.5604; 0.7529 0.6555 0.5574; 0.0926 0.3020 0.5567; 0.1177 0.7788 0.5345; 0.6012 0.3695 0.5297; 0.6131 0.8270 0.5084; 0.2503 0.5036 0.5070; 0.2582 0.0046 0.5064; 0.7478 0.0276 0.4947; 0.7554 0.5278 0.4941; 0.3895 0.2014 0.4896; 0.3979 0.6631 0.4698; 0.8809 0.2494 0.4653; 0.2538 0.3733 0.4428; 0.9078 0.7229 0.4420; 0.2504 0.8756 0.4400; 0.7426 0.4007 0.4277; 0.7554 0.9023 0.4256; 0.1186 0.0882 0.4231; 0.0899 0.5526 0.4148; 0.6218 0.1287 0.3969; 0.6046 0.6171 0.3820; 0.2610 0.2624 0.3629; 0.2673 0.7607 0.3621; 0.3618 0.9656 0.3609; 0.3868 0.4520 0.3602; 0.7861 0.2782 0.3530; 0.7784 0.7792 0.3492; 0.8762 0.9907 0.3335; 0.8920 0.4867 0.3274; 0.2699 0.1217 0.2977; 0.2670 0.6197 0.2970; 0.7411 0.1397 0.2861; 0.7454 0.6392 0.2823; 0.4833 0.8782 0.2689; 0.4956 0.3769 0.2675", "Zr": "0.4700 0.0242 0.7020; 0.4688 0.5247 0.7019; 0.9692 0.1502 0.6267; 0.9691 0.6402 0.6244; 0.4581 0.2690 0.5722; 0.4657 0.7631 0.5697; 0.9694 0.3945 0.5022; 0.9682 0.8918 0.4996; 0.4681 0.0148 0.4359; 0.4682 0.5168 0.4350; 0.9795 0.6363 0.3553; 0.9859 0.1392 0.3537; 0.5035 0.2491 0.3006; 0.5004 0.7420 0.2980", "Hf": "0.5066 0.2903 0.7014; 0.5041 0.7848 0.6982; 0.0275 0.3957 0.6475; 0.0229 0.8918 0.6463; 0.5388 0.5139 0.5655; 0.5369 0.0185 0.5647; 0.0383 0.1395 0.5009; 0.0372 0.6353 0.4981; 0.5407 0.2675 0.4293; 0.5470 0.7636 0.4275; 0.0374 0.3908 0.3764; 0.0364 0.8817 0.3738; 0.5388 0.5087 0.2997; 0.5342 0.0081 0.2990"}}, "run_times": ["a crystal's r²SCAN+rVV10 relaxation in VASP, with steps from PET-MAD, 5 runs (12 to 24 atoms): 246 to 776 s each on 16 vCPUs (AMD EPYC, Intel Xeon).", "a search of the faces with the learned potential PET-MAD, 6 runs (84 atoms): 605 to 1,019 s each on 16 vCPUs (AMD EPYC, Intel Xeon).", "a film's r²SCAN+rVV10 relaxation in VASP, with steps from PET-MAD, 3 runs (84 atoms): 962 to 1,559 s each on 32 vCPUs (AMD EPYC).", "relaxations with the learned potential PET-MAD, 3 runs (84 atoms): 50 to 95 s each on 8 vCPUs (AMD EPYC, Intel Xeon).", "a film's single points in VASP, in r²SCAN+rVV10, r²SCAN, PBEsol and the LDA, with Bader's charges by critic2 (84 atoms): 1,638 s on 32 vCPUs (AMD EPYC).", "a film's one-shot HSE06 single point in VASP, after one in r²SCAN+rVV10 (84 atoms): 2,860 s on 32 vCPUs (AMD EPYC).", "a crystal's single points in VASP, in r²SCAN+rVV10, r²SCAN, PBEsol and the LDA, with Bader's charges by critic2, 3 runs (12 to 24 atoms): 315 to 505 s each on 16 vCPUs (AMD EPYC).", "a crystal's one-shot HSE06 single point in VASP, after one in r²SCAN+rVV10, 2 runs (24 atoms): 281 to 642 s each on 16 vCPUs (AMD EPYC, Intel Xeon).", "a crystal's one-shot HSE06 single point in VASP, after one in r²SCAN+rVV10 (12 atoms): 210 s on 8 vCPUs (AMD EPYC)."]}